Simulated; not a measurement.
{"formula": "Ni2TaAl", "space_group": "Fm-3m", "property": "phonon spectrum", "method": {"name": "harmonic phonons by finite displacements in r²SCAN", "program": "The DFT code for the forces and phonopy 4.13 for the interpolation, with our own scripts for the force constants and sums", "known_error": "In our tests on crystals that r²SCAN makes metals without moments, the entropy at 298 K was typically 2% from the measured one and at worst 13% too low (13 crystals), the highest optical frequency at Γ, without any longitudinal shift, typically 4% and at worst 14% (14), and the zone's boundary wasn't tested."}, "notes": ["The force constants are from frozen waves at 6 distinct wavevectors, on a superlattice that is at least 11 Å across.", "The electrons are smeared by 0.15 eV, which weakens any anomaly that comes from the Fermi surface.", "The sums over the modes are given whether or not the crystal survives to each temperature, and leave out anharmonicity, thermal expansion and the electrons' part.", "The k-points can move a metal's low modes far: in our tests a denser mesh raised one by half in one metal, and made a large imaginary one real in another.", "An instability that the Fermi surface causes between the calculated wavevectors could be missed, as could a weak one to a uniform strain.", "The Debye temperature is that of a Debye spectrum with the same mean frequency, and can lie far from the usual one, which rests on the sound waves.", "The dispersion's lines are in the reciprocal axes of the conventional cell, and run from Γ up to the wave that doubles the primitive cell. A point with * is interpolated, which is least sure for the lowest branches, and can make a real mode imaginary.", "The values leave out spin–orbit coupling.", "The remaining notes are on the crystal's structure and ground state.", "A real form can lie above another if it is made at high pressure or temperature. DFT can also misrank two forms, as r²SCAN puts rutile above anatase, and hcp Co above bcc."], "structure": {"cell": {"a": 5.935}, "sites": [["Ni", "8c", 0.25, 0.25, 0.25], ["Ta", "4a", 0, 0, 0], ["Al", "4b", 0.5, 0.5, 0.5]], "relaxed_in": "r²SCAN", "starting_structure": "a calculated one from the Materials Project"}, "values": {"has_imaginary_modes": false, "highest_frequency_cm-1": 324, "optical_frequencies_at_gamma_cm-1": [128, 128, 128, 183, 183, 183, 307, 307, 307], "frequencies_at_zone_boundary_cm-1": {"X": [58, 58, 122, 125, 151, 151, 153, 153, 182, 318, 318, 324], "L": [83, 83, 104, 122, 122, 149, 178, 178, 180, 312, 312, 316]}, "dispersion_cm-1": {"(ζ, 0, 0)": {"ζ = 0": [0, 0, 0, 128, 128, 128, 183, 183, 183, 307, 307, 307], "ζ = 1/4*": [42, 42, 67, 121, 121, 131, 179, 182, 182, 307, 308, 308], "ζ = 1/2": [62, 62, 119, 119, 119, 132, 168, 178, 178, 311, 313, 313], "ζ = 3/4*": [59, 59, 127, 133, 135, 135, 167, 167, 172, 316, 316, 320], "ζ = 1": [58, 58, 122, 125, 151, 151, 153, 153, 182, 318, 318, 324]}, "(ζ, ζ, 0)": {"ζ = 0": [0, 0, 0, 128, 128, 128, 183, 183, 183, 307, 307, 307], "ζ = 1/4*": [32, 58, 89, 122, 126, 131, 176, 180, 181, 307, 309, 310], "ζ = 1/2": [52, 79, 88, 133, 139, 160, 164, 171, 171, 311, 314, 315], "ζ = 3/4*": [56, 83, 108, 133, 142, 147, 153, 157, 178, 315, 319, 321], "ζ = 1": [58, 58, 122, 125, 151, 151, 153, 153, 182, 318, 318, 324]}, "(ζ, ζ, ζ)": {"ζ = 0": [0, 0, 0, 128, 128, 128, 183, 183, 183, 307, 307, 307], "ζ = 1/8*": [28, 28, 67, 124, 127, 127, 180, 182, 182, 307, 307, 308], "ζ = 1/4*": [53, 53, 96, 125, 125, 141, 172, 180, 180, 309, 309, 310], "ζ = 3/8*": [74, 74, 99, 123, 123, 158, 170, 178, 178, 311, 311, 313], "ζ = 1/2": [83, 83, 104, 122, 122, 149, 178, 178, 180, 312, 312, 316]}}, "density_of_states": {"bin_width_cm-1": 20, "percent_of_modes": [0, 0, 3, 11, 8, 3, 16, 13, 20, 1, 0, 0, 0, 0, 0, 24, 1]}, "mean_frequency_cm-1": 175, "mean_frequency_by_element_cm-1": {"Ni": 134, "Ta": 132, "Al": 299}, "debye_temperature_of_the_mean_frequency_K": 335, "widest_gap_cm-1": 123, "branch_groups": [{"branches": 9, "range_cm-1": [0, 183], "kinetic_energy_percent": {"Ni": 65, "Ta": 32}}, {"branches": 3, "range_cm-1": [306, 324], "kinetic_energy_percent": {"Al": 92}}], "zero_point_energy_meV_per_atom": 32.5, "vibrational_free_energy_meV_per_atom": {"50 K": 32, "100 K": 28, "200 K": 9, "298 K": -21, "600 K": -154, "1000 K": -390}, "vibrational_entropy_J_per_K_mol_atoms": {"50 K": 3.5, "100 K": 11.4, "200 K": 24.4, "298 K": 33.4, "600 K": 50.2, "1000 K": 62.8}, "isochoric_heat_capacity_J_per_K_mol_atoms": {"50 K": 7.4, "100 K": 15.4, "200 K": 21.5, "298 K": 23.2, "600 K": 24.5, "1000 K": 24.8}, "isochoric_specific_heat_at_298_K_J_per_g_K": 0.286, "mean_on_site_force_constant_N_per_m": {"Ni": 70, "Ta": 217, "Al": 147}, "rms_displacement_along_one_axis_at_298_K_Å": {"Ni": 0.105, "Ta": 0.068, "Al": 0.074}, "rms_displacement_along_one_axis_at_0_K_Å": {"Ni": 0.05, "Ta": 0.029, "Al": 0.048}}, "measured": ["Measured: Debye temperature 299 K (Heusler).", "Measured: Debye temperature 299 K (calorimetric, low-temperature specific heat)."], "ground_state": {"method": "r²SCAN", "program": "dft", "energy_above_hull_meV_per_atom": 13, "magnetic_order": "none"}, "notes_on_the_results": {"notes": ["The zone's boundary is listed only where a wave doubles the cell. The softest mode there has 71% of its kinetic energy on Ni and 28% on Ta, and moves the atoms mostly across the wavevector. Ni moves furthest.", "The remaining notes are on the crystal's structure and ground state.", "The crystal lies 13 meV per atom above another structure of this formula, one from Alexandria in space group P6_3/mmc."]}, "run_times": {"this_property": ["r²SCAN single point (4 atoms, 3,456 k-points): 9 s on 4 vCPUs (AMD EPYC).", "r²SCAN single point, 11 runs: from 19 s (4 atoms, 3,456 k-points) to 2.2 min (16 atoms, 864 k-points) on 16 vCPUs (AMD EPYC), summing to 14 min.", "phonopy, phonon spectrum and thermal properties from given force constants (4 atoms): 4 s on 4 vCPUs (AMD EPYC).", "phonopy, phonon density of states from given force constants (4 atoms): 2 s on 4 vCPUs (AMD EPYC).", "phonopy, phonon dispersion from given force constants (4 atoms): 4 s on 4 vCPUs (AMD EPYC).", "Together these used 3.6 vCPU-hours."]}}